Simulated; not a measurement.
{"formula": "Ta2Nb3Mo2", "space_group": "C2/m", "property": "Bader charges", "method": {"name": "r²SCAN, with Bader's analysis of the density", "program": "our DFT code", "known_error": "In our tests on over 100 crystals, our DFT code's and VASP's mean charges of an element differed by 0.01 e in the median, and by about 0.3 e at most, in perchlorates, where our DFT code's match a calculation with all the electrons."}, "notes": ["Sites are numbered by element in the order of the structure's list, and are given only where an element's atoms differ by 0.05 e or more.", "A Bader charge is not an oxidation state: in a salt it's usually smaller, and in an alloy it also counts how the atoms share the space.", "Our own script averages the atoms' charges, and gives any maximum of the density on a bond between two like atoms of a non-metal or metalloid to those atoms.", "Electrons between the atoms, as in an electride, count as an atom's unless the density has a maximum there.", "The values leave out spin–orbit coupling."], "caution": "The crystal's structure or ground state is in some doubt; see the notes after the results.", "structure": {"cell": {"a": 9.894, "b": 4.527, "c": 5.422, "beta": 95.69}, "sites": [["Ta", "4i", 0.4227, 0, 0.7119], ["Nb", "2a", 0, 0, 0], ["Nb", "4i", 0.2845, 0, 0.1586], ["Mo", "4i", 0.1391, 0, 0.5738]], "relaxed_in": "r²SCAN", "starting_structure": "a calculated one from the Alexandria database"}, "values": {"mean_charges_e": {"Ta": 0.16, "Nb": 0.28, "Mo": -0.58}, "charges_of_unlike_sites_e": {"Nb1": 0.17, "Nb2": 0.34}, "mean_basin_volumes_Å3": {"Ta": 17.5, "Nb": 16.4, "Mo": 18.4}}, "ground_state": {"method": "r²SCAN", "program": "our DFT code", "energy_above_hull_meV_per_atom": 27, "magnetic_order": "none"}, "notes_on_the_results": {"notes": ["The remaining notes are on the crystal's structure and ground state.", "Another structure of this formula, one from Alexandria in space group R-3m, lies 16 meV per atom below the crystal."]}, "run_times": {"this_property": ["Our DFT code, r²SCAN single point with Bader charges (7 atoms, 750 k-points): 15 s on 16 vCPUs (AMD EPYC)."]}}